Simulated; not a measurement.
{"formula": "BaMgAlSi2", "space_group": "I-4m2", "property": "relaxed structure and formation energy", "method": {"name": "r²SCAN", "program": "dft", "known_error": "On alloys and other crystals with few anions or none in our tests, it missed measured formation enthalpies by 0.05 eV per atom and volumes by 1.5% on average. Its competing phases and elements may have used any of our builds. Put on one zero, their energies agreed within 0.13 meV per atom in nine of ten, but about one magnetic run in fifty ended in another state."}, "notes": ["A learned potential took the relaxation's first steps, and DFT finished it. No distortion of lower symmetry was looked for, except any that an order of spins or orbitals brings, so the crystal may be unstable against one.", "The hull is built from a list of measured and predicted phases of these elements, in the same method. Most of those were relaxed by a learned potential and then loosely by DFT, which in a few left the potential's cell as it was.", "The states at the Fermi level are averaged over about 0.1 eV.", "The formation energy is relative to bcc Ba, hcp Mg, fcc Al and diamond Si.", "Our list of phases has no other structure of this formula, so none was compared."], "values": {"formation_energy_eV_per_atom": -0.328, "energy_above_hull_meV_per_atom": 58, "cohesive_energy_eV_per_atom": 3.66, "band_gap_eV": 0.0, "states_at_fermi_level_per_eV_per_atom": 0.39, "unenhanced_sommerfeld_coefficient_mJ_per_K2_per_mol_of_atoms": 0.92, "density_g_per_cm3": 3.6, "volume_Å3_per_atom": 22.56, "magnetic_order": "none", "dimensions_of_bonding": 3, "is_polar": false, "nearest_neighbours_Å": {"Si–Si": 2.67, "Al–Si": 2.69, "Mg–Si": 2.69, "Ba–Si": 3.42}, "neighbours": {"Ba": "8 Si at 3.42 Å, 4 Mg at 3.61 Å and 4 Al at 3.61 Å", "Mg": "4 Si at 2.69 Å, 4 Al at 3.15 Å and 4 Ba at 3.61 Å", "Al": "4 Si at 2.69 Å, 4 Mg at 3.15 Å and 4 Ba at 3.61 Å", "Si": "1 Si at 2.67 Å, 2 Mg at 2.69 Å, 2 Al at 2.69 Å and 4 Ba at 3.42 Å"}, "lowest_mixture_of_other_formulas": [{"formula": "BaAl2Si2", "space_group": "Pnma", "share_of_atoms": 0.5, "formation_energy_eV_per_atom": -0.369, "structure_is_from": "the Materials Project"}, {"formula": "BaMg2Si2", "space_group": "I4/mmm", "share_of_atoms": 0.5, "formation_energy_eV_per_atom": -0.403, "structure_is_from": "the Materials Project"}], "energy_above_that_mixture_meV_per_atom": 58}, "structure": {"cell": {"a": 4.454, "c": 11.377}, "sites": [["Ba", "2a", 0, 0, 0], ["Mg", "2c", 0, 0.5, 0.25], ["Al", "2d", 0, 0.5, 0.75], ["Si", "4e", 0, 0, 0.3825]], "relaxed_in": "r²SCAN", "before_relaxation": {"source": "a calculated one from the Alexandria database", "space_group": "I-4m2", "cell": {"a": 4.481, "c": 11.296}, "sites": [["Ba", "2a", 0, 0, 0], ["Mg", "2c", 0, 0.5, 0.25], ["Al", "2d", 0, 0.5, 0.75], ["Si", "4e", 0, 0, 0.3846]]}}, "notes_on_the_results": {"notes": ["No lower state came from starting with parallel or opposed spins."]}, "run_times": {"relaxation_and_ground_state": ["The learned potential PET-MAD, first guess at the structure, which DFT may not use (5 atoms): 14 s on 4 vCPUs (AMD EPYC).", "r²SCAN single point, 10 runs: from 4 s (5 atoms, 288 k-points, light settings) to 19 s (10 atoms, 144 k-points, spin-polarised, light settings) on 4 vCPUs (AMD EPYC), summing to 98 s.", "r²SCAN relaxation (5 atoms, 400 k-points, 5 steps): 12 s on 4 vCPUs (AMD EPYC).", "r²SCAN relaxation (5 atoms, 864 k-points, 5 steps): 8 s on 16 vCPUs (AMD EPYC).", "r²SCAN single point with band energies (5 atoms, 400 k-points, bands at 184 k-points): 10 s on 4 vCPUs (AMD EPYC).", "Together these used 11 vCPU-minutes."]}}